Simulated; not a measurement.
{"formula": "Y2Au2Zn3", "space_group": "C2/m", "property": "Bader charges", "method": {"name": "r²SCAN, with Bader's analysis of the density", "program": "our DFT code", "known_error": "In our tests on over 100 crystals, our DFT code's and VASP's mean charges of an element differed by 0.01 e in the median, and by about 0.3 e at most, in perchlorates, where our DFT code's match a calculation with all the electrons."}, "notes": ["Sites are numbered by element in the order of the structure's list, and are given only where an element's atoms differ by 0.05 e or more.", "A Bader charge is not an oxidation state: in a salt it's usually smaller, and in an alloy it also counts how the atoms share the space.", "Our own script averages the atoms' charges, and gives any maximum of the density on a bond between two like atoms of a non-metal or metalloid to those atoms.", "Electrons between the atoms, as in an electride, count as an atom's unless the density has a maximum there.", "The values leave out spin–orbit coupling."], "values": {"mean_charges_e": {"Y": 1.72, "Au": -1.52, "Zn": -0.13}, "charges_of_unlike_sites_e": {"Zn1": -0.04, "Zn2": -0.18}, "mean_basin_volumes_Å3": {"Y": 15.8, "Au": 27.3, "Zn": 16.9}}, "structure": {"cell": {"a": 9.913, "b": 4.485, "c": 6.551, "beta": 110.11}, "sites": [["Y", "4i", 0.3528, 0, 0.232], ["Au", "4i", 0.3458, 0, 0.7677], ["Zn", "2a", 0, 0, 0], ["Zn", "4i", 0.0988, 0, 0.4206]], "relaxed_in": "r²SCAN", "starting_structure": "a calculated one from the Alexandria database"}, "ground_state": {"method": "r²SCAN", "program": "our DFT code", "energy_above_hull_meV_per_atom": 30, "magnetic_order": "none"}, "run_times": {"this_property": ["Our DFT code, r²SCAN single point with Bader charges (7 atoms, 784 k-points): 13 s on 16 vCPUs (AMD EPYC)."]}}